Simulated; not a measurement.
{"formula": "Ca2CuAg", "space_group": "P4/mmm", "property": "optical response and colour of a metal", "method": {"name": "r²SCAN", "program": "dft", "known_error": "In our tests on 21 metals, its reflectance near 633 nm missed the measured one by 4 percentage points in the median, but by 19 to 28 in copper, TiN and AuAl₂, and in an earlier test by 38 in VN."}, "notes": ["The spectrum is that of independent particles, without local fields or spin–orbit coupling. The free electrons' damping isn't calculated, but taken as 0.1 eV. The transitions between bands are smeared by 0.1 eV, and their lifetimes, which would smooth peaks and dips, are left out.", "A reflectance is a flat surface's at normal incidence, and the colour is that of its mirror reflection in daylight. They and ε are means over polarisations. The film is free-standing and has that mean ε, and the sunlight is AM1.5G. The sphere is far smaller than the wavelength, and a value for a range is a mean over photon energy. The dip is the lowest clear local minimum from 390 to 750 nm, and its place is only rough.", "r²SCAN puts the filled d bands of Cu and Ag too high, so any transitions from them begin too low, in a true metal by some tenths of an eV.", "The lowest plasmon is taken as the first energy at which ε₁ rises through zero with an ε₂ under 2, or under 5 if that zero is sharp. The strongest peak of energy loss can lie far higher. Over 8 eV ε₁ often grazes zero, so the plasmon can be many eV wide, and another zero could have counted. Its energy hasn't been tested against measurement."], "caution": "The crystal's structure or ground state is in some doubt; see the notes after the results.", "structure": {"cell": {"a": 3.594, "c": 7.283}, "sites": [["Ca", "2g", 0, 0, 0.2381], ["Cu", "1c", 0.5, 0.5, 0], ["Ag", "1d", 0.5, 0.5, 0.5]], "relaxed_in": "r²SCAN", "starting_structure": "a calculated one from the Alexandria database"}, "values": {"unscreened_plasma_energy_of_free_electrons_eV": 6.24, "least_unscreened_plasma_energy_over_polarisations_eV": 6.16, "polarisation_of_plasmon_and_onset": "none, as they are those of the mean ε", "lowest_plasmon_eV": 10.46, "interband_onset_eV": null, "reflectance_percent": {"450 nm": 43, "550 nm": 66, "633 nm": 66, "650 nm": 63}, "permittivity_at_633_nm": {"ε1": -9.0, "ε2": 10}, "dip_in_reflectance": {"wavelength_nm": 420, "reflectance_percent": 40}, "interband_ε2": {"0.5 eV": 7.4, "0.75 eV": 3.3, "1 eV": 3.6, "1.25 eV": 6.0, "1.5 eV": 6.6, "2 eV": 8.7, "3 eV": 5.3, "5 eV": 3.0}, "plasmonic_quality_−ε1/ε2_at_633_nm": 0.88, "colour_CIELAB": {"L*": 84, "a*": -4, "b*": 19, "C*": 19}, "sunlight_absorbed_by_an_opaque_piece_percent": 31, "daylight_through_a_10_nm_film_percent": 50, "width_of_hyperbolic_range_eV": 0.0, "absorption_of_a_small_sphere_in_water_um2_per_um3": {"400 to 700 nm": 42, "700 to 1350 nm": 8.2}, "mean_interband_ε2_from_800_to_2500_nm": 4.8}, "ground_state": {"method": "r²SCAN", "program": "dft", "energy_above_hull_meV_per_atom": 78, "magnetic_order": "none"}, "notes_on_the_results": {"notes": ["The free electrons' plasma energy is 6.24 eV (6.2 across c and 6.4 along c). The mean ε₁ first rises through zero at 4.21 eV, but with an ε₂ of 3.0 that is too damped to count as a plasmon. With such a loss a zero counts only if its width is under a fifth of its energy, and this one's width is 1.29 eV. The lowest zero that is sharp, or has little loss, is the plasmon at 10.46 eV.", "Up to 8 eV, the mean ε₂ of the transitions between bands has local peaks of 11 at 1.8 eV, 5.4 at 3.1 eV, 4.4 at 4.6 eV and 4.2 at 6.2 eV. It is already over 1 at 0.3 eV, the lowest energy that is looked at, so no onset is given. A clear window, in which it stays under 1 just above the plasmon, is looked for only where the plasmon lies under 5 eV.", "Between 0.5 and 5 eV, a small sphere of it in water absorbs with its most prominent peak at 3.90 eV, where its cross-section for each volume is 86 μm² per μm³ and ε is −1.3 + 3.3i. The sphere's plasmon needs ε₁ near −3.5 and a small ε₂.", "From 5.00 eV to 5.28 eV, ε₁ is negative for one polarisation and positive for another, and that is the widest of several such stretches. But to count as hyperbolic it has to be larger in size than ε₂ in both, and no such range is 0.05 eV wide. Within that stretch it comes nearest at 5.16 eV, where ε is −0.42 + 2.8i across c and 0.45 + 3.1i along c.", "The remaining notes are on the crystal's structure and ground state.", "Another structure of this formula, one from the Materials Project in space group Amm2, lies 58 meV per atom below the crystal."]}, "run_times": {"this_property": ["r²SCAN single point with independent-particle optics (4 atoms, 576 k-points, 68 bands, k·p interpolation between the k-points): 48 s on 4 vCPUs (Intel Xeon)."]}}